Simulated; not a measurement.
{"formula": "ZnSc5S8", "space_group": "F-43m", "property": "relaxed structure and formation energy", "method": {"name": "r²SCAN", "program": "dft", "known_error": "On compounds other than oxides and halides in our tests, it missed measured formation enthalpies by 0.06 eV per atom and volumes by 1.6% on average. Its competing phases and elements may have used any of our builds. Put on one zero, their energies agreed within 0.13 meV per atom in nine of ten, but about one magnetic run in fifty ended in another state."}, "notes": ["A learned potential took the relaxation's first steps, and DFT finished it. No distortion of lower symmetry was looked for, except any that an order of spins or orbitals brings, so the crystal may be unstable against one.", "The hull is built from a list of measured and predicted phases of these elements, in the same method. Most of those were relaxed by a learned potential and then loosely by DFT, which in a few left the potential's cell as it was.", "In our tests the cohesive energies of 22 transition metals missed by 0.4 eV per atom on average, and a compound carries its elements' errors in proportion.", "The states at the Fermi level are averaged over about 0.1 eV.", "A label such as Sc1 counts that element's sites, in the structure's order.", "The formation energy is relative to hcp Zn, hcp Sc (ferromagnetic in r²SCAN, unlike the real metal; the moments lower that metal by about 40 meV per Sc atom) and orthorhombic S₈.", "Our list of phases has no other structure of this formula, so none was compared."], "values": {"formation_energy_eV_per_atom": -1.971, "energy_above_hull_meV_per_atom": 62, "cohesive_energy_eV_per_atom": 5.2, "band_gap_eV": 0.0, "states_at_fermi_level_per_eV_per_atom": 0.3, "unenhanced_sommerfeld_coefficient_mJ_per_K2_per_mol_of_atoms": 0.7, "density_g_per_cm3": 3.04, "volume_Å3_per_atom": 21.32, "magnetic_order": "none", "dimensions_of_bonding": 3, "is_polar": false, "nearest_neighbours_Å": {"Zn–S": 2.37, "Sc–S": 2.44}, "neighbours": {"Zn": "4 S at 2.37 Å [ZnS₄ tetrahedron]", "Sc1": "4 S at 2.44 Å [ScS₄ tetrahedron]", "Sc2": "6 S (3 at 2.58 and 3 at 2.61 Å) [ScS₆ octahedron, angles 85 to 93°]", "S1": "4 Sc (1 at 2.44 and 3 at 2.61 Å)", "S2": "1 Zn at 2.37 Å and 3 Sc at 2.58 Å"}, "shortest_distances_of_other_pairs_Å": {"Sc–Sc": 3.66}, "lowest_mixture_of_other_formulas": [{"formula": "Sc3S4", "space_group": "C2/m", "share_of_atoms": 0.5, "formation_energy_eV_per_atom": -2.217, "structure_is_by_analogy": true}, {"formula": "Sc2S3", "space_group": "Fddd", "share_of_atoms": 0.357, "formation_energy_eV_per_atom": -2.197, "structure_is_from": "the Materials Project"}, {"formula": "ZnS", "space_group": "F-43m", "share_of_atoms": 0.143, "formation_energy_eV_per_atom": -0.982, "structure_is_from": "the Materials Project"}], "energy_above_that_mixture_meV_per_atom": 62}, "structure": {"cell": {"a": 10.609}, "sites": [["Zn", "4a", 0, 0, 0], ["Sc", "4c", 0.25, 0.25, 0.25], ["Sc", "16e", 0.6282, 0.6282, 0.6282], ["S", "16e", 0.3829, 0.3829, 0.3829], ["S", "16e", 0.871, 0.871, 0.871]], "relaxed_in": "r²SCAN", "before_relaxation": {"source": "a calculated one from the Alexandria database", "space_group": "F-43m", "cell": {"a": 10.649}, "sites": [["Zn", "4a", 0, 0, 0], ["Sc", "4c", 0.25, 0.25, 0.25], ["Sc", "16e", 0.6282, 0.6282, 0.6282], ["S", "16e", 0.3829, 0.3829, 0.3829], ["S", "16e", 0.8705, 0.8705, 0.8705]]}}, "notes_on_the_results": {"notes": ["Through its 4 S, Zn shares corners with 12 Sc. Through its 4 S, Sc1 shares corners with 12 Sc (Sc–S–Sc 122°). Through its 6 S, Sc2 shares edges with 6 Sc, and corners with 3 Zn and 3 Sc (Sc–S–Sc 122°).", "No lower state came from starting with parallel spins.", "Its Fermi level lies about 0.6 eV above a gap of about 1.8 eV, with 1 electron between them for every 14 atoms."]}, "run_times": {"relaxation_and_ground_state": ["The learned potential PET-MAD, first guess at the structure, which DFT may not use (14 atoms): 11 s on 4 vCPUs (AMD EPYC).", "r²SCAN single point, 5 runs (14 atoms): from 9 s (5×5×5 k-mesh, light settings) to 17 s (5×5×5 k-mesh, spin-polarised, light settings) on 4 vCPUs (AMD EPYC), summing to 69 s.", "r²SCAN relaxation (14 atoms, 5×5×5 k-mesh, 5 steps): 20 s on 4 vCPUs (AMD EPYC).", "r²SCAN single point with band energies (14 atoms, 6×6×6 k-mesh, bands at 47 k-points): 10 s on 16 vCPUs (AMD EPYC).", "Together these used 9.3 vCPU-minutes."]}}